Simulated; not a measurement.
{"material": "amorphous SiO₂/largely crystalline HfO₂ with an oxide layer of 75% Pm and 25% Ce", "family": "dipole layers between amorphous silica and largely crystalline hafnia", "design": {"dopant": "Ce", "codopant": "Pm", "share": 75}, "added_cations_1e14_per_cm2": {"Ce": 1.81, "Pm": 5.44}, "method": "Learned potentials made this structure. NEP89 quenched the two films, and PET-MAD relaxed them, and then, with every mass set to 25 u, melted the middle of the stack at 5000 K, held it at 3200 K for 4.5 ps, cooled it to 1400 K in 9 ps and then to 100 K, and relaxed it. r²SCAN in our DFT code at 500 eV (PAW, Γ point, dipole correction) then relaxed it for up to 12 steps, towards 0.12 eV/Å. Atoms tagged 0 stayed where the potentials put them, and those tagged 2 moved as one body. The undoped stacks' and crystalline oxides' values were calculated beforehand in our DFT code, with the same PAW files. A threshold shift is the vacuum step of a blank, which is the same stack with a layer of HfO₂, less this stack's. The learned potential is poor for open 4f shells, so it melted La in place of Pm, and only the DFT relaxation tells the two apart. There Pm is trivalent, with its 4f electrons held in the core, so their levels are left out of the gap.", "check_against_measurements": "This method missed its check: for six elements, differences between mean shifts were 0.32 V off, where 0.25 was allowed and predicting no change gives 0.44. That supports a large change's direction, and not its size. The other quantities are unchecked. No measured shift was compared for Ce. No measured shift was compared for Pm.", "limits": "There is no silicon channel, gate metal or fixed charge, and the layer was put at the interface by hand. The potentials have no explicit long-range electrostatics. PET-MAD's energies favour large dipoles more than r²SCAN's do, so it probably exaggerates differences between layers. The slab's free faces can set its gap. The melt's height is fixed by an assumed volume for each oxide, which the added thickness mostly repeats.", "note": "This is one small glass. Its step scatters from glass to glass by 0.6 to 1.2 V, depending on the layer, so only the mean of many is a prediction. A state's shares are as our DFT code divides it among the atoms, and another division would give other shares.", "caution": "Some of these results are doubtful; see the notes after them.", "zero_of_the_shifts": "The blank only adds HfO₂ to HfO₂, which should shift nothing, yet its vacuum step lies 0.26 ± 0.05 V from that of the stack with no layer, for an unknown cause. So the zero of these shifts is unsure by about that much, and those from the blank were mostly more negative than the measured ones.", "threshold_shift_of_all_cells_V": {"mean": -0.546, "standard_error": 0.064, "cells": 127, "mean_from_the_stack_with_no_layer": -0.279}, "r2SCAN": {"vacuum_step_hafnia_less_silica_eV": -0.257, "slab_gap_eV": 0.915, "highest_filled_state_shares": {"Si": 0.0, "O": 0.95, "Hf": 0.05, "Pm": 0.0, "Ce": 0.0}, "lowest_empty_state_shares": {"Si": 0.0, "O": 0.04, "Hf": 0.0, "Pm": 0.0, "Ce": 0.96}, "threshold_shift_V": -0.991, "largest_force_left_eV_per_angstrom": 0.105, "dopants": {"Ce": {"effective_coordination_number": 4.79, "oxygen_bond_angstrom": 2.223, "share_of_its_oxygens_on_Si": 0.55, "share_of_its_oxygens_on_Hf": 0.27}, "Pm": {"effective_coordination_number": 5.27, "oxygen_bond_angstrom": 2.352, "share_of_its_oxygens_on_Si": 0.44, "share_of_its_oxygens_on_Hf": 0.52}}, "Si_O_Si_bridges": 42, "oxygens_on_one_Si": 12, "O_O_bonds": 0}, "structure_from_the_learned_potentials": {"cell_angstrom": [10.5, 10.5, 29.0], "elements": "Si O O O O O O Si O Si O O Si O Si Si O O O O O O O Si O Si Si Si O Si O O Si O Si O O O Si Si O O O O O O Si Si O O O O O O Si Si O O O O O Si Si O O O O Si O Si O Si Hf O O Hf O O Hf Hf Hf O O Hf O O Hf O O O O O O Hf Hf O O Hf O O O O O O O O Hf O O Hf O O Hf Hf O O Hf O O O O O O Hf O Hf O O O Hf O O O Hf Hf Hf Hf O O O O O Hf Hf O O Pm O O Pm Ce O O O O O O O O Pm Pm Pm O Pm Ce", "tags": "111010101010111010011001010101100011111010010110000111001101001101000001211112221112221121212212111211121112221221221211222121111212212121212222111111111111111111111", "positions_angstrom": [[7.259, 6.003, 11.268], [2.522, 7.734, 11.908], [0.573, 5.22, 12.882], [4.388, 4.452, 6.0], [8.772, 6.09, 15.472], [7.135, 4.186, 5.933], [10.097, 3.908, 10.887], [8.097, 5.47, 6.309], [7.029, 2.504, 12.274], [2.338, 1.19, 5.744], [6.255, 1.511, 9.742], [5.652, 2.505, 7.378], [5.016, 7.514, 9.542], [6.037, 6.727, 10.527], [8.96, 8.482, 10.794], [0.326, 8.301, 8.37], [7.555, 9.29, 10.942], [5.387, 7.601, 7.978], [7.51, 8.94, 6.911], [5.633, 0.324, 11.973], [2.272, 3.894, 11.337], [2.685, 3.723, 7.712], [7.8, 0.941, 7.502], [9.827, 2.627, 9.814], [9.202, 10.196, 5.356], [5.956, 1.776, 11.329], [0.176, 9.542, 5.687], [0.891, 4.764, 11.351], [9.549, 5.746, 5.608], [3.056, 2.462, 11.309], [10.025, 8.832, 11.927], [5.148, 8.707, 5.716], [6.307, 1.23, 8.149], [0.181, 9.492, 7.301], [2.21, 7.288, 10.392], [8.6, 6.921, 11.226], [9.468, 8.41, 9.268], [3.571, 6.819, 9.641], [7.555, 4.396, 8.846], [5.132, 10.328, 5.972], [7.191, 5.603, 12.81], [1.743, 5.409, 5.772], [5.978, 4.854, 8.214], [1.156, 6.04, 10.396], [0.517, 6.892, 7.579], [3.15, 1.949, 9.737], [5.357, 7.853, 14.271], [0.481, 6.482, 6.005], [0.49, 7.967, 5.22], [2.345, 2.781, 5.287], [3.814, 0.568, 5.427], [5.016, 8.958, 10.312], [1.546, 8.451, 9.443], [9.586, 1.424, 10.828], [2.765, 4.144, 6.142], [6.256, 7.944, 6.647], [8.484, 3.032, 8.926], [5.946, 8.435, 12.885], [8.501, 5.274, 7.884], [4.654, 2.753, 11.623], [6.557, 0.323, 5.309], [7.849, 10.387, 6.24], [6.04, 9.339, 11.517], [10.315, 0.763, 14.059], [1.267, 0.123, 5.115], [0.714, 2.59, 8.982], [5.297, 0.058, 7.598], [2.272, 2.344, 8.458], [1.971, 1.234, 7.328], [5.749, 4.013, 6.824], [7.004, 6.656, 6.029], [7.674, 9.168, 15.801], [9.974, 2.216, 23.45], [2.658, 2.842, 17.856], [2.086, 0.204, 15.356], [3.857, 5.649, 19.779], [8.74, 0.507, 20.164], [3.576, 3.965, 23.876], [2.133, 7.463, 22.355], [4.724, 5.713, 23.443], [3.285, 9.409, 16.292], [4.754, 3.848, 20.17], [2.543, 7.42, 20.287], [9.972, 5.715, 23.458], [5.974, 5.714, 21.858], [6.016, 0.463, 23.824], [3.546, 2.215, 19.69], [8.305, 8.784, 17.269], [8.824, 7.466, 23.885], [8.726, 8.83, 14.664], [8.827, 0.472, 23.885], [10.473, 8.979, 18.941], [8.825, 3.964, 23.88], [4.722, 9.21, 23.448], [1.282, 4.32, 18.295], [0.723, 9.208, 21.873], [3.865, 8.438, 14.61], [10.42, 1.616, 19.795], [5.376, 2.742, 15.403], [0.767, 3.967, 23.823], [8.039, 3.546, 14.706], [5.252, 5.225, 18.108], [7.68, 4.07, 20.313], [3.251, 9.212, 22.061], [3.576, 4.099, 14.083], [5.162, 7.155, 19.854], [8.827, 4.32, 16.376], [8.503, 2.216, 22.061], [0.767, 0.465, 23.823], [7.389, 7.465, 22.351], [0.813, 7.733, 14.185], [3.575, 7.463, 23.875], [9.974, 9.214, 23.46], [9.136, 5.466, 19.896], [8.502, 9.217, 22.074], [3.248, 5.714, 22.059], [8.562, 9.207, 19.383], [0.73, 2.214, 21.867], [3.62, 8.846, 18.225], [8.158, 7.331, 20.095], [0.722, 5.718, 21.871], [3.254, 2.212, 22.066], [6.016, 3.97, 23.823], [6.192, 1.518, 16.689], [3.576, 0.461, 23.879], [4.685, 9.172, 19.961], [10.445, 1.296, 17.881], [1.819, 0.992, 20.084], [8.056, 5.322, 18.134], [7.39, 0.466, 22.357], [6.463, 9.36, 19.044], [8.501, 5.716, 22.07], [6.015, 7.46, 23.819], [6.381, 3.777, 18.847], [7.387, 3.966, 22.351], [1.496, 7.717, 18.599], [4.722, 2.213, 23.455], [5.325, 2.09, 18.416], [5.976, 2.22, 21.873], [0.171, 6.146, 18.774], [0.766, 7.466, 23.833], [5.976, 9.209, 21.866], [2.138, 3.963, 22.35], [2.139, 0.462, 22.352], [4.479, 0.489, 16.402], [7.496, 0.261, 15.842], [1.342, 9.918, 12.892], [2.28, 4.031, 20.185], [2.617, 5.874, 18.136], [9.289, 2.378, 12.97], [5.856, 4.065, 13.79], [2.419, 1.412, 12.314], [1.529, 8.487, 16.733], [0.293, 4.051, 16.524], [7.551, 2.915, 17.352], [6.257, 8.335, 15.593], [7.446, 4.672, 10.408], [5.111, 6.277, 14.319], [4.353, 0.529, 20.316], [2.985, 2.392, 15.574], [6.466, 7.109, 17.945], [10.414, 10.284, 16.267], [10.2, 3.651, 19.476], [2.614, 6.244, 13.84], [9.486, 6.969, 13.704]]}, "structure_after_r2SCAN": {"cell_angstrom": [10.5, 10.5, 29.0], "elements": "Si O O O O O O Si O Si O O Si O Si Si O O O O O O O Si O Si Si Si O Si O O Si O Si O O O Si Si O O O O O O Si Si O O O O O O Si Si O O O O O Si Si O O O O Si O Si O Si Hf O O Hf O O Hf Hf Hf O O Hf O O Hf O O O O O O Hf Hf O O Hf O O O O O O O O Hf O O Hf O O Hf Hf O O Hf O O O O O O Hf O Hf O O O Hf O O O Hf Hf Hf Hf O O O O O Hf Hf O O Pm O O Pm Ce O O O O O O O O Pm Pm Pm O Pm Ce", "tags": "111010101010111010011001010101100011111010010110000111001101001101000001211112221112221121212212111211121112221221221211222121111212212121212222111111111111111111111", "positions_angstrom": [[7.213, 6.067, 11.235], [2.533, 7.713, 11.86], [0.623, 5.292, 12.838], [4.388, 4.452, 6.0], [8.736, 6.176, 15.279], [7.135, 4.186, 5.933], [10.086, 3.917, 10.898], [8.097, 5.47, 6.309], [6.996, 2.525, 12.199], [2.338, 1.19, 5.744], [6.244, 1.519, 9.727], [5.652, 2.505, 7.378], [4.955, 7.522, 9.518], [5.948, 6.727, 10.516], [8.898, 8.557, 10.706], [0.326, 8.301, 8.37], [7.484, 9.36, 10.821], [5.387, 7.601, 7.978], [7.51, 8.94, 6.911], [5.55, 0.354, 11.929], [2.255, 3.927, 11.224], [2.685, 3.723, 7.712], [7.8, 0.941, 7.502], [9.829, 2.642, 9.796], [9.202, 10.196, 5.356], [5.912, 1.796, 11.293], [0.176, 9.542, 5.687], [0.886, 4.8, 11.314], [9.549, 5.746, 5.608], [3.028, 2.499, 11.288], [9.979, 8.926, 11.806], [5.148, 8.707, 5.716], [6.307, 1.23, 8.149], [0.181, 9.492, 7.301], [2.18, 7.29, 10.355], [8.53, 7.007, 11.157], [9.428, 8.418, 9.196], [3.514, 6.818, 9.56], [7.55, 4.411, 8.852], [5.132, 10.328, 5.972], [7.135, 5.702, 12.774], [1.743, 5.409, 5.772], [5.978, 4.854, 8.214], [1.094, 6.07, 10.336], [0.517, 6.892, 7.579], [3.12, 1.913, 9.742], [5.299, 7.883, 14.156], [0.481, 6.482, 6.005], [0.49, 7.967, 5.22], [2.345, 2.781, 5.287], [3.814, 0.568, 5.427], [4.938, 8.976, 10.265], [1.526, 8.488, 9.445], [9.601, 1.436, 10.803], [2.765, 4.144, 6.142], [6.256, 7.944, 6.647], [8.469, 3.044, 8.934], [5.942, 8.481, 12.804], [8.501, 5.274, 7.884], [4.631, 2.807, 11.564], [6.557, 0.323, 5.309], [7.849, 10.387, 6.24], [5.982, 9.383, 11.442], [10.159, 0.832, 13.873], [1.267, 0.123, 5.115], [0.708, 2.621, 8.957], [5.297, 0.058, 7.598], [2.272, 2.344, 8.458], [1.971, 1.234, 7.328], [5.749, 4.013, 6.824], [7.004, 6.656, 6.029], [7.628, 9.171, 15.631], [9.926, 2.302, 23.115], [2.599, 2.946, 17.474], [1.928, 0.297, 15.091], [3.78, 5.771, 19.425], [8.617, 0.619, 19.894], [3.528, 4.051, 23.541], [2.085, 7.549, 22.02], [4.676, 5.799, 23.108], [3.132, 9.52, 16.08], [4.677, 3.976, 19.843], [2.447, 7.46, 19.968], [9.924, 5.801, 23.123], [5.926, 5.8, 21.523], [5.968, 0.549, 23.489], [3.459, 2.319, 19.365], [8.31, 8.794, 17.06], [8.776, 7.552, 23.55], [8.681, 8.902, 14.474], [8.779, 0.558, 23.549], [10.399, 9.081, 18.763], [8.777, 4.05, 23.545], [4.674, 9.296, 23.113], [1.237, 4.425, 17.954], [0.675, 9.294, 21.538], [3.818, 8.494, 14.488], [10.303, 1.718, 19.463], [5.288, 2.735, 15.137], [0.719, 4.053, 23.488], [7.991, 3.661, 14.474], [5.192, 5.379, 17.782], [7.624, 4.137, 19.981], [3.203, 9.298, 21.726], [3.504, 4.197, 13.894], [5.078, 7.279, 19.571], [8.767, 4.381, 16.155], [8.455, 2.302, 21.726], [0.719, 0.551, 23.488], [7.341, 7.551, 22.016], [0.811, 7.908, 14.014], [3.527, 7.549, 23.54], [9.926, 9.3, 23.125], [9.078, 5.534, 19.599], [8.454, 9.303, 21.739], [3.2, 5.8, 21.724], [8.507, 9.307, 19.157], [0.682, 2.3, 21.532], [3.476, 8.953, 17.974], [8.033, 7.401, 19.773], [0.674, 5.804, 21.536], [3.206, 2.298, 21.731], [5.968, 4.056, 23.488], [6.086, 1.542, 16.49], [3.528, 0.547, 23.544], [4.639, 9.296, 19.654], [10.202, 1.348, 17.564], [1.716, 1.136, 19.672], [7.967, 5.41, 17.85], [7.342, 0.552, 22.021], [6.388, 9.483, 18.691], [8.453, 5.802, 21.735], [5.967, 7.546, 23.484], [6.28, 3.9, 18.548], [7.339, 4.052, 22.016], [1.378, 7.81, 18.326], [4.674, 2.299, 23.12], [5.244, 2.174, 18.174], [5.928, 2.306, 21.538], [0.081, 6.229, 18.449], [0.718, 7.552, 23.498], [5.928, 9.295, 21.531], [2.09, 4.049, 22.015], [2.091, 0.548, 22.017], [4.315, 0.604, 16.165], [7.363, 0.248, 15.669], [1.186, 10.058, 12.805], [2.211, 4.14, 19.824], [2.529, 5.994, 17.763], [9.18, 2.48, 12.847], [5.724, 4.144, 13.637], [2.408, 1.492, 12.348], [1.356, 8.648, 16.497], [0.227, 4.126, 16.197], [7.411, 3.003, 17.036], [6.243, 8.267, 15.469], [7.447, 4.724, 10.405], [4.971, 6.326, 14.124], [4.225, 0.627, 20.03], [2.951, 2.39, 15.284], [6.491, 7.212, 17.808], [10.3, 10.335, 15.999], [10.128, 3.741, 19.117], [2.573, 6.39, 13.752], [9.495, 7.05, 13.567]]}, "notes_on_the_results": {"known_limit": "Where our DFT code holds a lanthanide's 4f shell in the core, it uses pslibrary's PAW files with an added f projector. That projector was set by agreement with VASP, so a repeat in VASP isn't wholly independent. "}, "run_times": ["melt and quench of 2 cells with the learned potential PET-MAD, 64 runs (165 atoms): 2,588 to 6,067 s each on 4 vCPUs (AMD EPYC, Intel Xeon).", "r²SCAN relaxation in our DFT code, 128 runs (165 atoms): 529 to 2,604 s each on 16 vCPUs (AMD EPYC, Intel Xeon).", "HSE06 single point in our DFT code, 4 runs (165 atoms): 817 to 1,322 s each on 16 vCPUs (AMD EPYC, Intel Xeon)."]}